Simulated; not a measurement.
{"formula": "Cs3KTe4", "space_group": "Immm", "property": "relaxed structure and formation energy", "method": {"name": "r²SCAN+rVV10", "program": "dft"}, "notes": ["A learned potential took the relaxation's first steps, and DFT finished it. No distortion of lower symmetry was looked for, except any that an order of spins or orbitals brings, so the crystal may be unstable against one.", "The values with spin–orbit coupling rest on a further run, with no atom moved. All the others leave it out.", "The hull is built from a list of measured and predicted phases of these elements, in the same method. Most of those were relaxed by a learned potential and then loosely by DFT, which in a few left the potential's cell as it was.", "A label such as Cs1 counts that element's sites, in the structure's order.", "The formation energy is relative to bcc Cs, bcc K and trigonal Te.", "Our list of phases has no other structure of this formula, so none was compared.", "Without spin–orbit coupling, a narrow gap in r²SCAN+rVV10 of a compound of Sb, Te, Hg or Tl can be too wide as well as too narrow."], "caution": "Some of these results are doubtful; see the notes after them.", "structure": {"cell": {"a": 5.527, "b": 6.967, "c": 21.169}, "sites": [["Cs", "2a", 0, 0, 0], ["Cs", "4j", 0.5, 0, 0.2942], ["K", "2c", 0.5, 0.5, 0], ["Te", "8l", 0, 0.3013, 0.3758]], "relaxed_in": "r²SCAN+rVV10", "before_relaxation": {"source": "a calculated one from the Alexandria database", "space_group": "Immm", "cell": {"a": 5.743, "b": 7.046, "c": 21.378}, "sites": [["Cs", "2a", 0, 0, 0], ["Cs", "4j", 0.5, 0, 0.2957], ["K", "2c", 0.5, 0.5, 0], ["Te", "8l", 0, 0.3015, 0.375]]}}, "values": {"formation_energy_eV_per_atom": -0.983, "energy_above_hull_meV_per_atom": 97, "cohesive_energy_eV_per_atom": 2.64, "band_gap_eV": 0.66, "gap_is_direct": false, "least_direct_gap_eV": 0.88, "density_g_per_cm3": 3.86, "volume_Å3_per_atom": 50.94, "magnetic_order": "none", "formation_energy_with_spin_orbit_eV_per_atom": -0.98, "band_gap_with_spin_orbit_eV": 0.56, "least_direct_gap_with_spin_orbit_eV": 0.84, "dimensions_of_bonding": 3, "is_polar": false, "nearest_neighbours_Å": {"Te–Te": 2.77, "K–Te": 3.36, "Cs–Te": 3.86}, "neighbours": {"Cs1": "8 Te at 4.06 Å", "Cs2": "6 Te (2 at 3.86 and 4 at 3.88 Å)", "K": "4 Te at 3.36 Å [KTe₄ square, angles 77 to 103°]", "Te": "1 Te at 2.77 Å, 1 K at 3.36 Å and 5 Cs (1 at 3.86, 2 at 3.88 and 2 at 4.06 Å)"}, "lowest_mixture_of_other_formulas": [{"formula": "Cs2Te2", "space_group": "Pbam", "share_of_atoms": 0.75, "formation_energy_eV_per_atom": -1.103, "structure_is_from": "the Materials Project"}, {"formula": "K2Te2", "space_group": "Pbam", "share_of_atoms": 0.25, "formation_energy_eV_per_atom": -1.014, "structure_is_by_analogy": true}], "energy_above_that_mixture_meV_per_atom": 97}, "notes_on_the_results": {"notes": ["With a gap as narrow as this crystal's, r²SCAN+rVV10 can put the wrong valley lowest, as it does in Ge.", "The relaxed crystal is itself among the listed phases, one from Alexandria.", "No moments survive from a start with parallel spins.", "The band gap is indirect, from Γ to a point near k = (0, 0.5, 0). The least direct gap lies at a point near k = (0, 0.5, 0). Here k is in the reciprocal axes of the conventional cell."], "on_the_method": {"known_error": "On compounds with a large volume per atom in our tests, it missed measured formation enthalpies by 0.06 eV per atom and volumes by 1.7% on average. Its competing phases and elements may have used any of our builds. Put on one zero, their energies agreed within 0.13 meV per atom in nine of ten, but about one magnetic run in fifty ended in another state."}}, "run_times": {"relaxation_and_ground_state": ["The learned potential PET-MAD, first guess at the structure, which DFT may not use (8 atoms): 13 s on 4 vCPUs (AMD EPYC).", "r²SCAN+rVV10 single point, 2 runs (8 atoms): 10 s (36 k-points) and 11 s (24 k-points, spin-polarised) on 4 vCPUs (Intel Xeon 6975P-C).", "r²SCAN+rVV10 relaxation, 2 runs (8 atoms): 22 s (48 k-points, 7 steps) and 42 s (144 k-points, 5 steps) on 4 vCPUs (Intel Xeon 6975P-C).", "r²SCAN+rVV10 single point with band energies (8 atoms, 64 k-points, bands at 60 k-points): 3 s on one H100 GPU.", "r²SCAN+rVV10 single point with band energies (8 atoms, 64 k-points, bands at 12 k-points): 16 s on 4 vCPUs (Intel Xeon Platinum 8488C).", "r²SCAN+rVV10+SOC single point with band energies (8 atoms, 36 k-points, bands at 11 k-points): 10 s on 16 vCPUs (AMD EPYC).", "Together these used 10 vCPU-minutes and 3 s of an H100."]}}